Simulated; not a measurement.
{"formula": "ZrCuSiP", "space_group": "P4/nmm", "property": "dilute substitutional solute", "of": {"solute": "B", "on_the_site_of": "P"}, "method": {"name": "r²SCAN supercell, relaxed in a fixed cell and corrected for its strain", "program": "our DFT code", "known_error": "In pure non-magnetic metals, plain r²SCAN missed 22 measured heats of solution by 0.13 eV on average and up to 0.5, 32 changes of volume by 0.6 Å³ and up to 3.8, with transition metals' the worst, and 18 bindings with a vacancy by 0.07 eV and up to 0.2, and all three heats at saturation were 0.3 to 0.7 eV too high; no compound was checked."}, "notes": ["One atom of B took the place of one of P in a supercell of 64 atoms that repeats every 10.1 Å, and the atoms were relaxed in the fixed cell."], "values": {"replaces": "P", "heat_of_solution_from_its_element_eV": 1.23, "chemical_potential_of_the_replaced_atom_for_that_heat_from_its_element_eV": -0.81, "heat_of_solution_at_saturation_eV": 1.67, "change_of_volume_Å3_per_solute_atom": -7.5}, "structure": {"origin_choice": 2, "cell": {"a": 3.578, "c": 9.511}, "sites": [["Zr", "2c", 0.25, 0.25, 0.2713], ["Cu", "2a", 0.75, 0.25, 0], ["Si", "2b", 0.75, 0.25, 0.5], ["P", "2c", 0.25, 0.25, 0.831]], "relaxed_in": "r²SCAN", "starting_structure": "a calculated one from the Materials Project"}, "ground_state": {"method": "r²SCAN", "program": "our DFT code", "energy_above_hull_meV_per_atom": 18, "magnetic_order": "none"}, "repeats": [{"of": "a solute", "report": ["B as a solute, by VASP in r²SCAN, with the atoms where our DFT code left them, and our DFT code's values in brackets: its heat of solution is 1.22 eV (1.23), its heat at saturation is 1.66 eV (1.67) and it changes the volume by −7.7 Å³ (−7.5).", "Only the sites that gave those values were repeated. The repeat keeps the first calculation's atoms and supercell, so it doesn't show whether a lower form was missed, or test the supercell's size. It takes the first calculation's corrections for finer k-points and for the cell's swelling, its bulk modulus, and its chemical potentials as counted from the elements."], "run_times": {"this_calculation": ["Our DFT code, r²SCAN single point (8 atoms, 128 k-points): 4 s on 4 vCPUs (AMD EPYC)."]}}], "notes_on_the_results": {"notes": ["Its heat of solution on P is 1.23 eV, counted from α-rhombohedral B (space group R-3m). That is for the growth of the host that favours the solute most, with a chemical potential, counted from the element at 0 K, of −0.81 eV for P, in equilibrium with elemental Si, solid Cu₄Si from our own calculations, solid ZrP from the Materials Project and solid ZrCu₄Si₂ from Alexandria. At saturation the heat on P is 1.67 eV, with chemical potentials, counted from the elements at 0 K, of −0.44 eV for B and −0.81 eV for P, in equilibrium with elemental Si, solid Cu₄Si from our own calculations, solid ZrP from the Materials Project, solid ZrB₂ from the Materials Project and solid ZrCu₄Si₂ from Alexandria. That heat depends on how stable solid Cu₄Si and solid ZrCu₄Si₂ really are, for which only a predicted structure was used. The higher the heat at saturation, the less dissolves there. The other elements' sites weren't calculated, and may be cheaper.", "Relaxing moves the nearest atoms: 4 Cu by 0.11 Å inwards; 4 Zr by 0.07 Å inwards. The B ends 0.09 Å off the site, and as nearest neighbours has 4 Cu at 2.24 Å and 4 Zr at 2.67 Å. By the cell's stress and the host's bulk modulus, each atom of B would shrink the crystal by 7.5 Å³, or 49% of a mean atom's volume. For the fixed cell's strain, 0.02 eV has been taken off its energy there. This state has no moments, and no run started with one on the solute.", "No site between the atoms was calculated. The cell was relaxed again after the B had been pushed 0.3 Å off its place, so that no symmetry could hold it. That gained no more than 0.02 eV. A lower form may still have been missed. Zero-point motion and the entropy of vibrations are left out."]}, "run_times": {"this_property": ["Our DFT code, r²SCAN single point, 3 runs (8 atoms, 1,176 k-points): 15 to 17 s each on 4 vCPUs (AMD EPYC), summing to 47 s.", "Our DFT code, r²SCAN single point, 2 runs (64 atoms): 27 s (16 k-points, spin-polarised) and 71 s (147 k-points) on 16 vCPUs (AMD EPYC).", "Our DFT code, r²SCAN relaxation in a fixed cell, 3 runs (64 atoms, 16 k-points): from 23 s to 48 s (both of those: 5 steps) on 16 vCPUs (AMD EPYC), summing to 94 s.", "Its runs, timed or not, include those on the perfect crystal, but not any shared ones behind its elements' energies and its competing phases."]}}